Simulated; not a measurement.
{"material": "amorphous Si₀.₈Ga₀.₂O₁.₆₃N₀.₁₈ on GaSb", "family": "amorphous insulators on silicon, germanium and other cubic channels", "design": {"channel": "GaSb", "host": "Si", "guest": "Ga", "share": 0.2, "nitrogen": 0.1}, "what": "one cell of amorphous Si₀.₈Ga₀.₂O₁.₆₃N₀.₁₈", "formula": "Ga8N8O68Si34", "method": "Quenched from the melt with the learned potential PET-MAD, which also gave the vibrations, and relaxed with its cell in r²SCAN (our DFT code). The gap with vibrations is from one snapshot, so its difference from the gap at rest is noisy. A gap is at Γ. It passes over one filled level for every 20 anions, and up to as many empty ones that are spread over fewer than ten atoms. The optical permittivity is from r²SCAN in VASP.", "check_against_measurements": {"summary": "This method failed its check, against internal photoemission from one group on 12 channels and photoemission from seven groups on silicon. Between channels, a change in the insulator's conduction edge over the channel's valence edge was 0.68 eV off (root mean square), where 0.5 was allowed and predicting no change gives 0.70. A change of insulator was 0.69 eV off for electrons, against 0.64, and 0.87 for holes, against 0.92. Without silica, both were about twice as far off as predicting no change. Against internal photoemission, the conduction edges of insulators other than silica lay 0.5 eV too low on silicon, on average, and 0.5 eV too high on germanium. Barriers for holes were 0.7 eV too high on average, and Al₂O₃'s and HfO₂'s on silicon 0.9 to 2.3 eV too high. Nine of the alloy channels weren't compared, SiGe among them. The channel's gap, which the barrier for electrons subtracts, is unchecked, as are the density, the permittivity and the bonds.", "properties": {}}, "caveats": ["By our own rule, a cell is partly crystallised if its cations' strongest Bragg peak is over half a perfect crystal's. Glassy ones have 0.15 to 0.4 of it, and some lie between.", "The hybrid's gaps of these glasses can miss those of real films by about 2 eV either way. Silica's is 9.9 eV against a measured 8.9 (Afanas'ev and Stesmans, 2000)."], "quench_ps": 13.8, "partly_crystallised": false, "density_g_cm3": 2.711, "optical_permittivity_zz": 2.431, "gap_ev": {"r2scan": 4.442, "hse06": 5.527, "dielectric_dependent_pbe0": 7.874, "dielectric_dependent_pbe0_with_vibrations": 7.892}, "cations": {"Ga": {"anions_around": 3.625, "median_bond_angstrom": 1.84}, "Si": {"anions_around": 4.0, "median_bond_angstrom": 1.627}}, "largest_force_left_ev_angstrom": 0.022, "structure_from_learned_potential": {"lattice_angstrom": [[11.865, 0.0, 0.0], [0.0, 11.865, 0.0], [0.0, 0.0, 11.865]], "sites_fractional": [["O", 0.1413, 0.8929, 0.0273], ["Si", 0.2447, 0.5576, 0.9686], ["O", 0.6175, 0.1954, 0.2452], ["O", 0.5079, 0.5962, 0.1621], ["Si", 0.7183, 0.5818, 0.3133], ["O", 0.1001, 0.3811, 0.6464], ["Si", 0.5489, 0.1043, 0.3145], ["O", 0.8526, 0.1395, 0.2459], ["O", 0.8768, 0.8417, 0.7916], ["Ga", 0.6238, 0.5846, 0.8553], ["O", 0.5249, 0.3725, 0.0993], ["O", 0.0496, 0.9242, 0.6809], ["N", 0.7657, 0.648, 0.8306], ["O", 0.9439, 0.9651, 0.4083], ["O", 0.4909, 0.643, 0.8131], ["O", 0.2776, 0.2595, 0.0387], ["O", 0.0107, 0.9365, 0.2017], ["O", 0.5641, 0.1272, 0.4507], ["Si", 0.7308, 0.0828, 0.7333], ["Si", 0.7541, 0.788, 0.8214], ["O", 0.1453, 0.174, 0.879], ["O", 0.3495, 0.8514, 0.9622], ["O", 0.9269, 0.5154, 0.7225], ["O", 0.1832, 0.3635, 0.4367], ["O", 0.3356, 0.0673, 0.9227], ["Si", 0.4482, 0.4852, 0.1071], ["Si", 0.794, 0.2665, 0.57], ["O", 0.8371, 0.3414, 0.3425], ["Si", 0.294, 0.0566, 0.3125], ["Ga", 0.9339, 0.5142, 0.1961], ["O", 0.6477, 0.4586, 0.3065], ["Si", 0.2092, 0.4004, 0.5646], ["O", 0.5097, 0.2619, 0.6764], ["Ga", 0.8347, 0.9997, 0.503], ["Si", 0.734, 0.4103, 0.4009], ["O", 0.6311, 0.6843, 0.3268], ["N", 0.4867, 0.8846, 0.5581], ["Si", 0.134, 0.6221, 0.5419], ["O", 0.1174, 0.714, 0.6398], ["Si", 0.8729, 0.3428, 0.0093], ["O", 0.8072, 0.5941, 0.2118], ["O", 0.3145, 0.33, 0.6116], ["O", 0.2602, 0.879, 0.6195], ["Si", 0.54, 0.7129, 0.2247], ["O", 0.6399, 0.4946, 0.975], ["Si", 0.5495, 0.9033, 0.6871], ["O", 0.4159, 0.1053, 0.2772], ["Si", 0.6836, 0.9143, 0.1991], ["N", 0.7453, 0.2957, 0.0543], ["Si", 0.2188, 0.8104, 0.9541], ["Si", 0.3931, 0.3233, 0.7212], ["O", 0.943, 0.239, 0.9514], ["O", 0.2608, 0.5624, 0.8281], ["O", 0.1737, 0.4586, 0.0317], ["N", 0.3864, 0.5269, 0.9832], ["Si", 0.0918, 0.6916, 0.3023], ["Si", 0.9431, 0.9547, 0.759], ["O", 0.16, 0.3189, 0.2173], ["O", 0.022, 0.2291, 0.3673], ["O", 0.4331, 0.7637, 0.2876], ["O", 0.6928, 0.3364, 0.5079], ["O", 0.8473, 0.0223, 0.6748], ["Si", 0.2742, 0.1897, 0.9207], ["Si", 0.6257, 0.3618, 0.0074], ["O", 0.6105, 0.8047, 0.15], ["N", 0.3063, 0.9442, 0.4041], ["O", 0.8016, 0.8698, 0.255], ["Si", 0.1494, 0.27, 0.3439], ["O", 0.6536, 0.8269, 0.7311], ["O", 0.0655, 0.0924, 0.0641], ["Si", 0.8903, 0.2152, 0.3471], ["Si", 0.3517, 0.9455, 0.5422], ["Si", 0.9838, 0.4489, 0.6198], ["N", 0.712, 0.0126, 0.0965], ["O", 0.7116, 0.8466, 0.9374], ["O", 0.7253, 0.0538, 0.8646], ["O", 0.7239, 0.9037, 0.519], ["O", 0.185, 0.7622, 0.2315], ["O", 0.3634, 0.0744, 0.5886], ["Ga", 0.5015, 0.1355, 0.5854], ["Si", 0.8214, 0.5169, 0.8071], ["O", 0.6089, 0.0373, 0.6776], ["Si", 0.3989, 0.5466, 0.8406], ["Si", 0.4159, 0.9574, 0.9061], ["O", 0.3342, 0.2621, 0.8234], ["O", 0.8983, 0.3522, 0.5769], ["O", 0.7821, 0.5383, 0.4305], ["O", 0.7034, 0.4597, 0.7526], ["O", 0.3385, 0.4377, 0.1774], ["N", 0.6018, 0.9698, 0.3034], ["O", 0.5349, 0.984, 0.963], ["O", 0.2012, 0.6829, 0.0008], ["O", 0.1611, 0.6826, 0.4232], ["O", 0.2259, 0.008, 0.2015], ["O", 0.2256, 0.1605, 0.3656], ["Si", 0.9297, 0.8857, 0.2974], ["Ga", 0.2971, 0.8158, 0.3159], ["Ga", 0.5935, 0.9053, 0.4433], ["Si", 0.1548, 0.8344, 0.691], ["O", 0.5814, 0.2918, 0.8969], ["O", 0.0614, 0.5702, 0.2506], ["O", 0.8366, 0.1651, 0.4782], ["O", 0.02, 0.5458, 0.5296], ["N", 0.7443, 0.2169, 0.6926], ["O", 0.4409, 0.4443, 0.7593], ["O", 0.1808, 0.8202, 0.8233], ["Si", 0.6711, 0.9745, 0.9678], ["Ga", 0.7323, 0.1652, 0.1465], ["O", 0.9768, 0.7603, 0.3256], ["O", 0.8607, 0.4414, 0.9132], ["Ga", 0.6413, 0.3171, 0.7618], ["Si", 0.0297, 0.136, 0.9403], ["Si", 0.1127, 0.9807, 0.127], ["Si", 0.2376, 0.3669, 0.1163], ["O", 0.973, 0.0372, 0.8614], ["O", 0.2368, 0.5348, 0.5674], ["O", 0.4474, 0.9224, 0.7764], ["O", 0.9481, 0.3939, 0.111]]}, "structure_after_r2scan": {"lattice_angstrom": [[11.891, -0.043, -0.072], [-0.043, 11.745, -0.102], [-0.072, -0.102, 11.9]], "sites_fractional": [["O", 0.1434, 0.8897, 0.0285], ["Si", 0.2473, 0.5544, 0.9655], ["O", 0.6174, 0.1962, 0.2508], ["O", 0.5133, 0.5931, 0.1618], ["Si", 0.7065, 0.5876, 0.3205], ["O", 0.1024, 0.3778, 0.6397], ["Si", 0.5499, 0.104, 0.319], ["O", 0.852, 0.1458, 0.2469], ["O", 0.8792, 0.8404, 0.7865], ["Ga", 0.629, 0.5835, 0.8564], ["O", 0.5251, 0.3685, 0.097], ["O", 0.0532, 0.9294, 0.6828], ["N", 0.7714, 0.6465, 0.8344], ["O", 0.9468, 0.9699, 0.4083], ["O", 0.4959, 0.6444, 0.8177], ["O", 0.282, 0.2571, 0.0345], ["O", 0.0131, 0.9383, 0.2021], ["O", 0.5712, 0.1229, 0.4554], ["Si", 0.7325, 0.0812, 0.7331], ["Si", 0.7577, 0.7865, 0.8187], ["O", 0.1448, 0.1715, 0.878], ["O", 0.3529, 0.8523, 0.9626], ["O", 0.9348, 0.5107, 0.7307], ["O", 0.1902, 0.3681, 0.4306], ["O", 0.339, 0.067, 0.9112], ["Si", 0.4499, 0.4826, 0.1057], ["Si", 0.7905, 0.268, 0.5706], ["O", 0.8313, 0.3507, 0.3463], ["Si", 0.2939, 0.0561, 0.3176], ["Ga", 0.9203, 0.5126, 0.2073], ["O", 0.6373, 0.4618, 0.3144], ["Si", 0.2111, 0.4031, 0.5605], ["O", 0.5087, 0.2589, 0.6769], ["Ga", 0.8356, 0.0018, 0.4998], ["Si", 0.7267, 0.4163, 0.407], ["O", 0.6205, 0.6932, 0.3299], ["N", 0.4882, 0.8788, 0.5551], ["Si", 0.1291, 0.6245, 0.5446], ["O", 0.1114, 0.7155, 0.6446], ["Si", 0.8722, 0.3413, 0.0128], ["O", 0.7956, 0.5955, 0.2203], ["O", 0.3175, 0.3346, 0.6072], ["O", 0.2612, 0.8746, 0.6183], ["Si", 0.5377, 0.7167, 0.2179], ["O", 0.6393, 0.4938, 0.9756], ["Si", 0.5513, 0.896, 0.6849], ["O", 0.4149, 0.1102, 0.2893], ["Si", 0.6836, 0.9161, 0.197], ["N", 0.7444, 0.2953, 0.0559], ["Si", 0.2222, 0.81, 0.9533], ["Si", 0.3935, 0.3237, 0.7181], ["O", 0.9453, 0.2371, 0.9579], ["O", 0.2655, 0.5594, 0.8261], ["O", 0.1759, 0.4552, 0.0276], ["N", 0.3883, 0.5248, 0.9827], ["Si", 0.0854, 0.6894, 0.307], ["Si", 0.945, 0.9554, 0.7584], ["O", 0.1626, 0.3148, 0.2125], ["O", 0.0191, 0.2441, 0.3671], ["O", 0.4253, 0.7714, 0.2624], ["O", 0.689, 0.339, 0.511], ["O", 0.8495, 0.0232, 0.6751], ["Si", 0.2756, 0.189, 0.9143], ["Si", 0.626, 0.3602, 0.0065], ["O", 0.6153, 0.8024, 0.145], ["N", 0.306, 0.9414, 0.4044], ["O", 0.8023, 0.8759, 0.2541], ["Si", 0.1487, 0.2726, 0.3401], ["O", 0.6565, 0.8203, 0.7269], ["O", 0.0736, 0.0929, 0.0662], ["Si", 0.8878, 0.2241, 0.3488], ["Si", 0.353, 0.9398, 0.5415], ["Si", 0.9858, 0.4474, 0.6224], ["N", 0.7113, 0.0142, 0.0959], ["O", 0.7152, 0.8486, 0.9332], ["O", 0.7286, 0.0566, 0.8645], ["O", 0.726, 0.9038, 0.5151], ["O", 0.1778, 0.7531, 0.2315], ["O", 0.3659, 0.0702, 0.5893], ["Ga", 0.5044, 0.1299, 0.5869], ["Si", 0.8258, 0.5143, 0.8097], ["O", 0.61, 0.032, 0.6794], ["Si", 0.4034, 0.5468, 0.8419], ["Si", 0.4188, 0.9555, 0.9012], ["O", 0.3292, 0.2647, 0.8171], ["O", 0.895, 0.354, 0.5795], ["O", 0.7706, 0.5476, 0.4384], ["O", 0.7065, 0.4584, 0.7526], ["O", 0.3401, 0.4371, 0.1751], ["N", 0.5996, 0.968, 0.3013], ["O", 0.538, 0.9859, 0.9574], ["O", 0.2044, 0.6812, 0.997], ["O", 0.1528, 0.687, 0.4283], ["O", 0.2317, 0.9992, 0.2038], ["O", 0.2161, 0.1572, 0.3639], ["Si", 0.9308, 0.8896, 0.2964], ["Ga", 0.2922, 0.8194, 0.3047], ["Ga", 0.5944, 0.9006, 0.4401], ["Si", 0.156, 0.837, 0.692], ["O", 0.583, 0.2878, 0.8954], ["O", 0.0505, 0.5641, 0.2626], ["O", 0.8353, 0.1691, 0.4759], ["O", 0.0158, 0.5454, 0.5329], ["N", 0.7425, 0.2156, 0.6908], ["O", 0.4462, 0.4437, 0.7602], ["O", 0.1848, 0.8244, 0.8233], ["Si", 0.6737, 0.9767, 0.9653], ["Ga", 0.7294, 0.1676, 0.1499], ["O", 0.9723, 0.7621, 0.3242], ["O", 0.86, 0.4373, 0.9155], ["Ga", 0.6405, 0.3161, 0.7616], ["Si", 0.0324, 0.1348, 0.9438], ["Si", 0.116, 0.979, 0.1281], ["Si", 0.2394, 0.3644, 0.113], ["O", 0.9725, 0.0341, 0.8665], ["O", 0.2338, 0.5396, 0.5685], ["O", 0.4498, 0.913, 0.7736], ["O", 0.9443, 0.3968, 0.1159]]}, "run_times": ["r²SCAN and HSE06 on the channel's crystal in our DFT code (8 atoms): 64 s on 16 vCPUs (AMD EPYC).", "melt, quench and vibrations of the glass with PET-MAD, 6 runs (118 atoms): 3,017 to 3,439 s each on 4 vCPUs (AMD EPYC).", "r²SCAN relaxation of the glass in our DFT code, 6 runs (118 atoms): 112 to 218 s each on 16 vCPUs (AMD EPYC).", "levels of the glass in our DFT code, once with HSE06 and twice with dielectric-dependent PBE0, 6 runs (118 atoms): 243 to 452 s each on 16 vCPUs (AMD EPYC, Intel Xeon).", "melt and quench of the insulator on the channel with PET-MAD, 10 runs (282 atoms): 706 to 1,821 s each on 16 vCPUs (AMD EPYC, Intel Xeon).", "r²SCAN relaxation of the stack in our DFT code, 10 runs (282 atoms): 394 to 677 s each on 16 vCPUs (AMD EPYC, Intel Xeon)."]}